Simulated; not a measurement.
{"formula": "GeP2Se6", "space_group": "R3", "property": "band gap", "method": {"name": "HSE06, without phonons or spin–orbit coupling, but for the values that name the coupling", "program": "dft", "known_error": "In our tests on 150 semiconductors to which it gave 1 to 4 eV, HSE06 missed the measured gap by 0.3 eV on average, and was up to about 1 eV too narrow in ionic ones."}, "notes": ["HSE06's band edges were sought on its k-mesh, at points where the ground state's bands lie at or near their edges, and where its own levels pointed to a narrower gap. So a place that symmetry doesn't fix is usually taken from those bands, and is only rough.", "Coordinates of k are in the reciprocal axes of the conventional cell."], "values": {"band_gap_eV": 1.04, "gap_type": "indirect", "valence_top_at": "near k = (0.32, 0.34, 0.5)", "conduction_bottom_at": "Γ", "least_direct_gap_eV": 1.17, "least_direct_gap_at": "Γ", "band_gap_with_spin_orbit_eV": 1.0}, "structure": {"cell": {"a": 6.245, "c": 19.825}, "sites": [["Ge", "3a", 0, 0, 0], ["P", "3a", 0, 0, 0.2759], ["P", "3a", 0, 0, 0.3878], ["Se", "9b", 0.0048, 0.3181, 0.084], ["Se", "9b", 0.005, 0.6907, 0.9147]], "relaxed_in": "r²SCAN+rVV10", "starting_structure": "a calculated one from the Alexandria database"}, "ground_state": {"method": "r²SCAN+rVV10", "program": "dft", "energy_above_hull_meV_per_atom": 5, "band_gap_eV": 0.59, "magnetic_order": "none"}, "notes_on_the_results": {"notes": ["The gap with spin–orbit coupling is HSE06's, less the 0.04 eV that the coupling takes from the gap in r²SCAN on this structure."]}, "run_times": {"this_property": ["HSE06 single point with band energies (9 atoms, 81 k-points, bands at 7 k-points): 39 s on 16 vCPUs (AMD EPYC).", "r²SCAN single point, 2 runs (9 atoms): 10 s (50 k-points) and 25 s (196 k-points) on 4 vCPUs (AMD EPYC).", "r²SCAN single point with band energies (9 atoms, 100 k-points, bands at 113 k-points): 13 s on 16 vCPUs (AMD EPYC).", "r²SCAN single point with band energies (9 atoms, 100 k-points, bands at 18 k-points): 18 s on 4 vCPUs (AMD EPYC).", "r²SCAN+SOC single point with band energies (9 atoms, 81 k-points, with a search for the band edges over many further k-points): 29 s on 16 vCPUs (AMD EPYC).", "Together these used 25 vCPU-minutes.", "Of these, the runs added for a study of the band edges with spin–orbit coupling (methods run: r²SCAN, r²SCAN+SOC) used 15 vCPU-minutes.", "A calculation may also rest on runs that weren't added for it."]}}